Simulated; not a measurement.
{"formula": "CsNaSr2Cl6", "space_group": "R3", "property": "refractive index and optical absorption", "method": {"name": "r²SCAN+rVV10 by independent particles, moved to HSE06's gap, without excitons, local fields, phonons or spin–orbit coupling", "program": "dft", "known_error": "In our tests on 54 crystals with direct gaps over 1.2 eV, it missed the refractive index measured below the gap by 3% on average, while Abbe numbers were about a quarter too high, and absorption near the edge was often only half the measured."}, "notes": ["The onsets rest on HSE06's gap, which is too narrow in such halides, and leave out excitons, which lower a real edge and so take back part of that error. In our tests on five, that gap lay from 1.5 eV under the measured edge of absorption to 0.3 above it.", "The remaining notes are on the crystal's structure and ground state.", "The gap of a halide in r²SCAN+rVV10 is typically 25 to 35% too narrow, by our tests."], "structure": {"cell": {"a": 7.534, "c": 19.682}, "sites": [["Cs", "3a", 0, 0, 0], ["Na", "3a", 0, 0, 0.4593], ["Sr", "3a", 0, 0, 0.2577], ["Sr", "3a", 0, 0, 0.7717], ["Cl", "9b", 0.0083, 0.3536, 0.52], ["Cl", "9b", 0.0202, 0.5719, 0.0247]], "relaxed_in": "r²SCAN+rVV10", "starting_structure": "a calculated one from the Alexandria database"}, "values": {"refractive_index_at_long_wavelengths": 1.6, "electronic_permittivity": 2.57, "refractive_index_at_589_nm": 1.62, "refractive_index_at_589_nm_by_polarisation": {"across c": 1.63, "along c": 1.62}, "birefringence_at_long_wavelengths": 0.006, "birefringence_at_589_nm": 0.007, "abbe_number": 47, "onset_of_direct_absorption_at_1_per_μm_eV": 6.58, "onset_above_band_gap_eV": 0.13, "onset_of_direct_absorption_at_10_per_μm_eV": 7.57, "direct_absorption_at_589_nm_per_μm": 0, "efficiency_of_an_ideal_solar_cell_0.5_μm_thick_by_direct_absorption_percent": 0.0}, "ground_state": {"method": "r²SCAN+rVV10", "program": "dft", "energy_above_hull_meV_per_atom": 79, "magnetic_order": "none"}, "notes_on_the_results": {"notes": ["Every transition is moved up by 0.76 eV, which makes the least direct gap 6.47 eV, as in HSE06. The band gap in HSE06 is 6.44 eV, and without phonons nothing is absorbed between the two.", "The transition across r²SCAN+rVV10's least direct gap, at Γ, is allowed: its Kane energy 2|p|²/m is 1.25 eV, as a mean over polarisations (1.9 across c and 0.00 along c). That is summed over the 2 transitions within about 0.03 eV of the lowest. Another strong transition lies only 0.09 eV higher, and isn't counted.", "The polarisations' onsets lie close together: their spread, from where one reaches 1 per μm to where all do, is 0.01 eV.", "Up to 13 eV, the mean ε₂, smoothed by 0.1 eV, has a peak of 3.7 at 8.3 eV."]}, "run_times": {"this_property": ["HSE06 single point with band energies (10 atoms, 16 k-points, bands at 3 k-points): 12 s on 16 vCPUs (AMD EPYC).", "r²SCAN+rVV10 single point with independent-particle optics (10 atoms, 4×4×4 k-mesh, 111 bands, k·p interpolation between the k-points): 65 s on 4 vCPUs (Intel Xeon).", "r²SCAN+rVV10 single point with independent-particle optics (10 atoms, 4×4×4 k-mesh, 1 k-point for the optics, 45 empty bands): 64 s on 4 vCPUs (Intel Xeon).", "Together these used 12 vCPU-minutes."]}}